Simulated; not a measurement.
{"formula": "Mg2Ir", "space_group": "Cmcm", "property": "optical response and colour of a metal", "method": {"name": "r²SCAN", "program": "dft", "known_error": "In our tests on 21 metals, its reflectance near 633 nm missed the measured one by 4 percentage points in the median, but by 19 to 28 in copper, TiN and AuAl₂, and in an earlier test by 38 in VN."}, "notes": ["The spectrum is that of independent particles, without local fields or spin–orbit coupling. The free electrons' damping isn't calculated, but taken as 0.1 eV. The transitions between bands are smeared by 0.1 eV, and their lifetimes, which would smooth peaks and dips, are left out.", "A reflectance is a flat surface's at normal incidence, and the colour is that of its mirror reflection in daylight. They and ε are means over polarisations. The film is free-standing and has that mean ε, and the sunlight is AM1.5G. The sphere is far smaller than the wavelength, and a value for a range is a mean over photon energy. The dip is the lowest clear local minimum from 390 to 750 nm, and its place is only rough.", "The lowest plasmon is taken as the first energy at which ε₁ rises through zero with an ε₂ under 2, or under 5 if that zero is sharp. The strongest peak of energy loss can lie far higher. Over 8 eV ε₁ often grazes zero, so the plasmon can be many eV wide, and another zero could have counted. Its energy hasn't been tested against measurement."], "structure": {"cell": {"a": 3.143, "b": 13.766, "c": 4.452}, "sites": [["Mg", "4c", 0, 0.0601, 0.25], ["Mg", "4c", 0, 0.7367, 0.25], ["Ir", "4c", 0, 0.3935, 0.25]], "relaxed_in": "r²SCAN", "starting_structure": "a calculated one from the Open Quantum Materials Database"}, "values": {"unscreened_plasma_energy_of_free_electrons_eV": 4.77, "least_unscreened_plasma_energy_over_polarisations_eV": 3.85, "polarisation_of_plasmon_and_onset": "along c", "lowest_plasmon_eV": 14.02, "interband_onset_eV": null, "reflectance_percent": {"450 nm": 46, "550 nm": 55, "633 nm": 57, "650 nm": 57}, "permittivity_at_633_nm": {"ε1": -1.7, "ε2": 19}, "dip_in_reflectance": {"wavelength_nm": 420, "reflectance_percent": 45}, "interband_ε2": {"0.5 eV": 9.9, "0.75 eV": 10, "1 eV": 22, "1.25 eV": 26, "1.5 eV": 23, "2 eV": 19, "3 eV": 12, "5 eV": 6.6}, "plasmonic_quality_−ε1/ε2_at_633_nm": 0.09, "colour_CIELAB": {"L*": 79, "a*": -1, "b*": 8, "C*": 8}, "sunlight_absorbed_by_an_opaque_piece_percent": 45, "daylight_through_a_10_nm_film_percent": 27, "width_of_hyperbolic_range_eV": 0.0, "absorption_of_a_small_sphere_in_water_um2_per_um3": {"400 to 700 nm": 17, "700 to 1350 nm": 4.8}, "mean_interband_ε2_from_800_to_2500_nm": 19}, "ground_state": {"method": "r²SCAN", "program": "dft", "energy_above_hull_meV_per_atom": 20, "magnetic_order": "none"}, "notes_on_the_results": {"notes": ["The free electrons' plasma energy is 4.77 eV (3.8 along a, 4.5 along b and 5.8 along c). The plasmon is given for light polarised along c, where the crystal conducts best. That polarisation's ε₁ first rises through zero at 3.02 eV, but with an ε₂ of 9.3 that is too damped to count as a plasmon. The lowest zero that is sharp, or has little loss, is the plasmon at 14.02 eV.", "Up to 8 eV, the mean ε₂ of the transitions between bands has a local peak of 26 at 1.2 eV. For light polarised along c, the ε₂ of the transitions between bands is already over 1 at 0.3 eV, the lowest energy that is looked at, so no onset is given. A clear window, in which it stays under 1 just above the plasmon, is looked for only where the plasmon lies under 5 eV.", "At 633 nm, by axis, ε is 11 + 16i along a, −5.6 + 24i along b and −10 + 17i along c. Depending on the polarisation, it reflects 45% along a, 61% along b and 65% along c, a contrast of 20 points.", "The absorption of a small sphere of it in water has no strong, clear peak between 0.5 and 5 eV, but rises to 84 μm² per μm³ by 5 eV. The sphere's plasmon needs ε₁ near −3.5 and a small ε₂.", "From 0.78 eV to 3.68 eV, ε₁ is negative for one polarisation and positive for another, and that is the widest of several such stretches. But to count as hyperbolic it has to be larger in size than ε₂ in both, and no such range is 0.05 eV wide. Within that stretch it comes nearest at 0.86 eV, where ε is 5.2 + 7.7i along a, 10 + 23i along b and −13 + 20i along c."]}, "run_times": {"this_property": ["r²SCAN single point with independent-particle optics (6 atoms, 756 k-points, 378-point k-mesh for the optics, 78 bands, k·p interpolation between the k-points): 50 s on 4 vCPUs (AMD EPYC)."]}}